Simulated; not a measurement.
{"formula": "CsNa2CuO2", "space_group": "I4/mmm", "property": "refractive index and optical absorption", "method": {"name": "r²SCAN by independent particles, moved to HSE06's gap, without excitons, local fields, phonons or spin–orbit coupling", "program": "dft", "known_error": "In our tests on 54 crystals with direct gaps over 1.2 eV, it missed the refractive index measured below the gap by 3% on average, while Abbe numbers were about a quarter too high, and absorption near the edge was often only half the measured."}, "notes": ["The onsets share the error of HSE06's gap. In our tests on 80 compounds of Cu or Ag, HSE06 missed the measured gap by 0.35 eV on average, and was usually too narrow.", "Coordinates of k are in the reciprocal axes of the conventional cell.", "The remaining notes are on the crystal's structure and ground state.", "r²SCAN binds monovalent Cu in oxides too weakly against divalent Cu and the metal, by about 0.1 eV for each Cu atom in our test against measurement. So it makes Cu₂O unstable against CuO and Cu, though the real one is stable.", "r²SCAN puts Cu's and Ag's filled d levels too high, so such a compound's gap is typically 0.8 to 1.5 eV too narrow, and can close."], "values": {"refractive_index_at_long_wavelengths": 1.86, "electronic_permittivity": 3.46, "refractive_index_at_589_nm": 1.92, "refractive_index_at_589_nm_by_polarisation": {"across c": 1.91, "along c": 1.92}, "birefringence_at_long_wavelengths": 0.007, "birefringence_at_589_nm": 0.006, "abbe_number": 21, "onset_of_direct_absorption_at_1_per_μm_eV": 3.92, "onset_above_band_gap_eV": 0.39, "onset_of_direct_absorption_at_10_per_μm_eV": 4.5, "direct_absorption_at_589_nm_per_μm": 0, "efficiency_of_an_ideal_solar_cell_0.5_μm_thick_by_direct_absorption_percent": 0.1}, "structure": {"cell": {"a": 4.608, "c": 9.976}, "sites": [["Cs", "2a", 0, 0, 0], ["Na", "4d", 0, 0.5, 0.25], ["Cu", "2b", 0, 0, 0.5], ["O", "4e", 0, 0, 0.3199]], "relaxed_in": "r²SCAN", "starting_structure": "a calculated one, made by putting other elements into a structure from the Materials Project or the Crystallography Open Database and relaxing it with the learned potential PET-OMat"}, "ground_state": {"method": "r²SCAN", "program": "dft", "energy_above_hull_meV_per_atom": 1, "magnetic_order": "none"}, "notes_on_the_results": {"notes": ["Every transition is moved up by 1.21 eV, which makes the least direct gap 3.83 eV, as in HSE06. The band gap in HSE06 is 3.53 eV, and without phonons nothing is absorbed between the two.", "The transition across r²SCAN's least direct gap, at the zone-boundary point k = (0.5, 0, 0.5), is weak: its Kane energy 2|p|²/m is 0.01 eV, as a mean over polarisations (0.02 across c and 0.00 along c). The first transition at that point whose mean Kane energy is 1 eV or more lies 0.66 eV higher.", "Some polarisation reaches 1 per μm at 3.89 eV, and at 4.27 eV all of them do, a spread of 0.38 eV. By axis, it is first reached at 4.27 eV across c and 3.89 eV along c.", "Up to 11 eV, the mean ε₂, smoothed by 0.1 eV, has peaks of 3.9 at 5.7 eV, 4.8 at 6.5 eV, 4.4 at 7.3 eV and 2.0 at 10.2 eV."]}, "run_times": {"this_property": ["HSE06 single point with band energies (6 atoms, 75 k-points, bands at 5 k-points): 10 s on 16 vCPUs (Intel Xeon).", "r²SCAN single point with independent-particle optics (6 atoms, 147 k-points, 51 bands, k·p interpolation between the k-points): 29 s on 4 vCPUs (Intel Xeon).", "r²SCAN single point with independent-particle optics (6 atoms, 147 k-points, 1 k-point for the optics, 12 empty bands): 10 s on 4 vCPUs (Intel Xeon).", "Together these used 5.3 vCPU-minutes."]}}